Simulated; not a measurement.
{"title": "H• breaking the Ge–Ge dimer bond of (*Ge)₂(*GeH)GeH, on Ge(100)-(2×1), with one H on each dimer atom", "sort": "a radical's attack on a dimer bond", "process": "chemical etching, by neutral molecules or atoms in a vacuum, with no ions, light or solvent", "equation": "(*Ge)₂(*GeH)GeH + H(g) → (*Ge)₂GeH₂ + *GeH•", "notation": "A star marks an atom that is bound to the rest of the solid, a dot a dangling bond, and (g) one molecule or atom in the gas.", "surface": "Ge(100)-(2×1), with one H on each dimer atom.", "molecules": ["H, hydrogen atom"], "series": [{"series": "A radical breaks one of a surface atom's bonds (the etchant: H; the surface: Ge(100)-(2×1), with one H on each dimer atom; the site: 1; the atom's end groups: H; the atom's bonds to the solid: 3; the atom that the radical attacks: the reacting one; the kind of bond: one to the solid)", "what_changes": "the bond", "here": "to *GeH (a dimer bond)"}, {"series": "A radical breaks one of a surface atom's bonds (the etchant: H; the atom's end groups: H; the atom's bonds to the solid: 3; the atom that the radical attacks: the reacting one; the kind of bond: one to the solid)", "what_changes": "the surface and its site, and where an atom has unlike bonds the one that breaks", "here": "Ge(100)-(2×1), with one H on each dimer atom; site 1; (*Ge)₂(*GeH)GeH; bond to *GeH (a dimer bond)"}, {"series": "A radical breaks one of a surface atom's bonds (the etchant: H; the surface: Ge(100)-(2×1), with one H on each dimer atom; the site: 1; the atom's end groups at first: H; the atom that the radical attacks: the reacting one; the kind of bond: one to the solid; the earlier steps' gas: H₂)", "what_changes": "the number of earlier steps on that atom, and where an atom has unlike bonds the one that breaks", "here": "0, (*Ge)₂(*GeH)GeH, bond to *GeH (a dimer bond)"}], "method": {"slab": "The slab was cut from the bulk crystal, with 7 atomic layers and an H-capped back. The lowest 2 layers and their H are held. For this record DFT relaxed all but the 32 held atoms of the slab's 80 (Ge₅₆H₂₄), in a periodic cell of 11.31 by 11.31 Å at 90° (1.28 nm²) that is 25 Å high. The cell's sides and the held atoms' places were set beforehand, with our DFT code, another plane-wave PAW code.", "dft": "Plane-wave PAW DFT in VASP 6.6.1, with a cutoff of 500 eV, a 2×2 mesh of k-points shifted from Γ by 0.5 and 0.5 of a step, Gaussian smearing of 0.01 eV and a dipole correction. Each gas is one molecule in a box, at the same cutoff. The PAW datasets are VASP's Ge_GW, Ge_d and H_GW, whose projectors are applied in real space on slabs. Of an element's two, the one with the d shell as valence is for its atoms in the bonds that the search named, those that leave, those bound to N, O or F before the step, and a gas's. Structures were converged on r²SCAN+rVV10's own forces, to 0.045 eV/Å unless a doubt says otherwise, by our optimiser, in which a learned potential only chooses the next point. Each energy is then a single point from a fresh start, with its total moment held at a whole number. Where a closed shell on a slab had orbitals that polarise easily, or a narrow gap, a start with opposed moments was tried too, and a triplet if that won, if the gap was narrow or, in r²SCAN+rVV10, if one atom had filled and empty levels close together. A molecule with a small gap was tried at other total moments. Other methods began from r²SCAN+rVV10's moments, and on a slab kept an open shell's total. The lowest state is given, and that search can miss a lower one. The values in HSE06-D3(BJ), rev-vdW-DF2 and RPBE are such single points on r²SCAN+rVV10's structures, and not those methods' own minima or saddles. RPBE has no dispersion term, so can put a state that dispersion binds, as it does a large adsorbed molecule, far too high. Short launches in RPBE start each run, seed its spins, and print the charges of r²SCAN+rVV10's orbitals, which they then hold still. Their energies and forces, of which VASP can warn, aren't used. HSE06's exact exchange is on VASP's coarser grid (PRECFOCK = Fast), which by an estimate puts about 1% of such cases off by 0.02 to 0.05 eV, or over 10% of a small value.", "search": "Paths were searched with the potential PET-MAD (PET-MAD-S 1.6, learned from r²SCAN without spin), with D3(BJ) added. From 1 choice of reacting atoms it relaxed 80 poses with the bonds half made, tried to climb from 3 of them to saddles, and drove the bonds from 10 other starts, and found 6 paths, repeats included. The lowest paths, if any, were then tried in DFT. A lower path, or another reaction altogether, may exist. Any barrier between the gas and the path's start wasn't searched for in DFT. Beside those counts, a second search from 25 new starts, with another learned potential, offered DFT no further path. Paths that begin after some other reaction were refused. The lowest product was also sought by a second search, from new starts. Products with no other broken bond were also sought from every side of the bond. The searches for paths gave DFT none of this step. In a further try DFT led the etchant to the bond along 5 open lines, which PET-MAD had helped to choose. On a line, one of the etchant's atoms was held near points 0.2 Å apart while the rest relaxed roughly, and was then let go. Saddles were sought freely from the humps of any line that ended as asked. Of 5 starts, 2 gave the step's new bonds with no other change, and 3 took the etchant to another atom or bond. The path that is given came from that try.", "clusters": "A value “on a cluster” is the slab's in HSE06-D3(BJ), plus the named method's less HSE06-D3(BJ)'s on H15Ge9, which is cut from each structure around the reacting atoms, with H on its 12 cut bonds. A gas is its own cluster. Those runs are PySCF's, all-electron and scalar-relativistic (X2C), with density fitting and no counterpoise correction. The functionals are in x2c-TZVPPall with added diffuse functions, and the VV10 and rVV10 terms are evaluated on densities that were converged without them. Whatever the cluster leaves out, such as most of a molecule's binding by dispersion, stays the hybrid's. As a test of the cut, the change from r²SCAN+rVV10 to HSE06-D3(BJ) in the reaction energy differs by 0.02 eV between cluster and slab, or 2% of that value. In six steps of deposition, ωB97M-V's values on a cluster lay a mean 0.07 eV (6%) from its values on the whole slab in our DFT code, mostly binding more, and 0.19 eV (25%) for one adsorption.", "zero_point_terms": "They are harmonic, from the vibrations of 9 atoms at and around the reacting bonds, with all the others held. DFT's are from central differences of 0.03 Å, which soften the turning of an X–H, so that a free H₂'s or HF's reads up to about 200i cm⁻¹. "}, "known_errors": ["For five abstractions of H from silanes and germane by H or Br atoms in the gas, whose measured activation energies are 0.03 to 0.22 eV, r²SCAN+rVV10 and HSE06-D3(BJ) gave no barrier, and CCSD(T) on r²SCAN+rVV10's paths was 67% too low, so all missed our mark. The highest step of one atom's removal didn't predict the measured activation energies of eight whole etches of Si and SiO₂, and missed our mark. Three of those, all by halogens or their atoms, had a stage for which no path to a stable product was found, and the other five were off by 0.8 eV on average (about 80%). These checks, and any counts of repeated searches, are from calculations in our DFT code, another code. The quickest 26 of 28 steps that were searched afresh in both codes had the same sort of outcome, though in one a search found only a part of the path. Their r²SCAN+rVV10 barriers and other energies differed by a mean 0.018 eV (under 2%), and by at most 0.05 eV but for two reaction energies (0.13 and 0.28 eV), whose searches probably found different products. The other 2 weren't compared.", "In a random 44 steps with a whole barrier, a harder search from another seed moved that by a mean 0.04 eV (3%), and lowered no highest saddle by over 0.05 eV, but in two it found only a barrier 0.3 or 0.5 eV (5 or 48%) higher. Of eight with a partial or stray path, it lowered one by 1.05 eV (75% of those barriers' mean). Of 11 with no barrier, it gave a saddle in one. ", "Energies are electronic ones, extrapolated to no smearing, with no zero-point, thermal or entropy terms and no spin–orbit coupling. They hold for this slab and coverage, and the slab's size wasn't varied for this case."], "doubts": ["Semilocal DFT spreads an unpaired electron too widely, which usually lowers a radical's barriers, and can remove them."], "reacting_bonds": {"mechanism_searched": "The radical binds to the reacting Ge atom, and the bond parts. An attack on the bond's other atom is another step.", "site_and_mechanism": "directly", "bonds_to_form": ["Ge49–H81"], "bonds_to_break": ["Ge49–Ge52"]}, "outcome": "No barrier was found along this path. DFT followed it to the reacted state. It starts 0.07 eV below the reactants apart, with the gas's nearest atom 2.7 Å from one of the surface's. The etchant was led in along one line, and was let go 2.0 Å from the atom at which it was aimed. From any point to a later one the energy rose by no more than 0.01 eV. A free etchant may well be drawn to another atom first.", "values": [{"quantity": "barrier from the path's start to its end", "definition": "No saddle was found, in r²SCAN+rVV10. The other methods didn't test that.", "eV": {"r²SCAN+rVV10": 0.0}}, {"quantity": "reaction energy", "definition": "The energy of the path's end less that of the reactants apart. It's negative where the step releases energy. The product is the minimum in which this path ends, and may not be the lowest.", "eV": {"r²SCAN+rVV10": -1.33, "HSE06-D3(BJ)": -1.28, "rev-vdW-DF2": -1.4, "RPBE": -1.18, "ωB97M-V on a cluster": -1.39}, "agreement": "The slab's 3 methods with dispersion agree on the sign, and span 0.12 eV, or 9% of r²SCAN+rVV10's value. RPBE, without dispersion, has the same sign as r²SCAN+rVV10.", "zero_point_term_to_add_eV": {"r²SCAN+rVV10": 0.17}}], "notes": ["A separate search over sites and conformers found no product of this equation alone that lies more than 0.05 eV below this path's."], "states": {"about": "All of these are r²SCAN+rVV10's, unless a key names another method. An atom's number is its place in the cell, and a bonded neighbour is any atom within about 1.3 times the sum of the covalent radii, which at a saddle can be a mere contact. Energies count from the surface before the step, with any arriving gas far away. Stiff vibrations are the harmonic ones above 1300 cm⁻¹, of the atoms around the reacting bonds alone. An atom's moment is that within its Voronoi cell. A slab's gap and edges are those of the whole thin slab at its k-points, surface states and underside included, so they aren't the material's own. Those points omit Γ, so they can overstate even the slab's gap, and serve only to compare states. The dipole is the whole cell's, and is positive where its positive end is on top. Bader's charges are left out where their basins were doubtful, and on a slab with covalent bonds between like atoms, where their signs can mislead. Hirshfeld's are on another scale, and are usually several times smaller. ", "in_order": [{"state": "the surface before the step", "is": "a minimum", "lengths_Å": {"Ge49–Ge52": 2.5}, "stiff_vibrations_per_cm": [2048, 2055], "bonded_neighbours_Å": {"Ge49": "H73 1.54, Ge42 2.45, Ge41 2.45, Ge52 2.50", "Ge52": "H76 1.54, Ge44 2.45, Ge45 2.45, Ge49 2.50"}, "hirshfeld_charges_e": {"Ge49": 0.06, "Ge52": 0.06}, "gap_eV": {"r²SCAN+rVV10": 1.38, "HSE06-D3(BJ)": 1.74}, "band_edges_from_the_vacuum_eV": {"r²SCAN+rVV10": {"highest_filled": -4.92, "lowest_empty": -3.54}, "HSE06-D3(BJ)": {"highest_filled": -5.11, "lowest_empty": -3.37}}, "dipole_e_Å": -0.02}, {"state": "the arriving gas", "is": "an atom of H", "bonded_neighbours_Å": {"H81": "none"}, "hirshfeld_charges_e": {"H81": 0.0}, "moments_muB": {"molecule": 1.0, "H81": 1.0}}, {"state": "the path's start", "is": "no minimum, but the outer end of the line along which the etchant was led", "energy_eV": -0.07, "lengths_Å": {"Ge49–H81": 3.81, "Ge49–Ge52": 2.5}}, {"state": "the path's end", "is": "a minimum", "energy_eV": -1.33, "lengths_Å": {"Ge49–H81": 1.54, "Ge49–Ge52": 4.0}, "stiff_vibrations_per_cm": [1988, 2049, 2080], "bonded_neighbours_Å": {"Ge49": "H73 1.53, H81 1.54, Ge42 2.43, Ge41 2.44", "Ge52": "H76 1.55, Ge45 2.43, Ge44 2.43", "H81": "Ge49 1.54"}, "hirshfeld_charges_e": {"Ge49": 0.1, "Ge52": 0.07, "H81": -0.07}, "moments_muB": {"cell": 1.0, "Ge52": 0.55}, "gap_eV": {"r²SCAN+rVV10": 0.93, "HSE06-D3(BJ)": 1.29}, "dipole_e_Å": -0.03}]}, "structures": {"about": "Positions in Å of the reacting groups and the atoms that hold them, with the vacuum along +z. The minima and saddles are r²SCAN+rVV10's. The slab is periodic in its plane, so two bonded atoms may be printed a cell apart.", "the path's start": "Ge41 4.31 4.16 14.02; Ge42 7.16 6.99 14.03; Ge44 6.99 1.49 14.02; Ge45 9.82 4.32 14.03; Ge49 6.17 5.12 15.27; Ge52 7.95 3.36 15.28; H73 5.82 5.50 16.72; H76 8.32 2.98 16.73; H81 3.39 5.89 17.75", "the path's end": "Ge41 4.29 4.19 14.02; Ge42 7.12 7.03 14.02; Ge44 7.01 1.46 14.03; Ge45 9.85 4.30 14.03; Ge49 5.59 5.73 15.39; Ge52 8.41 2.90 15.40; H73 6.31 5.01 16.54; H76 9.29 2.02 16.33; H81 4.59 6.72 16.01"}, "run_times": ["search for the step's paths with the learned potential PET-MAD and D3(BJ), 2 runs (81 atoms): 1,660 to 2,682 s each on 16 vCPUs (AMD EPYC).", "starts for a second search with the learned potential PET-MAD and D3(BJ), 2 runs (81 atoms): 100 to 140 s each on 8 vCPUs (AMD EPYC).", "searches for saddles and their ends with a learned potential, and not DFT, 2 runs (81 atoms): 52 to 69 s each on one shared H100.", "search for the lowest product with the learned potential PET-MAD and D3(BJ), 2 runs (81 atoms): 146 to 235 s each on 16 vCPUs (AMD EPYC).", "search for open lines to the bond with the learned potential PET-MAD and D3(BJ) (81 atoms): 183 s on 16 vCPUs (Intel Xeon).", "first guesses at the step's saddles with the learned potential PET-MAD and D3(BJ) (81 atoms): 153 s on 16 vCPUs (AMD EPYC).", "relaxations with a learned potential, and not DFT (81 atoms): 24 s on one shared H100.", "checks of the proposed structures with the learned potential PET-MAD and D3(BJ) (81 atoms): 24 s on 8 vCPUs (AMD EPYC).", "search for an intact product with the learned potential PET-MAD and D3(BJ) (81 atoms): 401 s on 16 vCPUs (AMD EPYC).", "single points of a molecule or a capped cluster in HSE06-D3(BJ), ωB97M-V, r²SCAN+rVV10, in a triple-zeta basis, in PySCF, 2 runs (23 to 24 atoms): 354 to 1,069 s each on 16 vCPUs (AMD EPYC, Intel Xeon).", "single points of a molecule or a capped cluster in HSE06-D3(BJ), ωB97M-V, r²SCAN+rVV10, in a triple-zeta basis, in PySCF (1 atoms): 7 s on 8 vCPUs (Intel Xeon)."]}